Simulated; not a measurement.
{"formula": "UMn2Ge2", "space_group": "I4/mmm", "property": "phonon-limited electrical resistivity", "method": {"name": "An attempt at harmonic phonons and their coupling to each spin's electrons by linear response in PBEsol, without spin–orbit coupling", "program": "dft", "known_error": "It leaves out magnons and disorder of the spins, and in our tests it gave 0.24 to 0.79 times the measured resistivities of seven magnets that are ordered at 300 K, and Fe's current a polarisation of 21%, against 77% measured in a film (arXiv:2412.20531), but no crystal in those tests has f electrons among its bands."}, "notes": ["It's in PBEsol since we don't run r²SCAN's linear response on magnets.", "The remaining notes are on the crystal's structure and ground state.", "A partly filled 5f shell has several states in r²SCAN, and a calculation can end in one that is up to 0.1 eV per atom above the lowest, with another gap and another ranking of the magnetic orders. In our tests, r²SCAN's volumes for metals with moments on uranium ran from 4% too small to 7% too large.", "DFT can miss strong correlation in the 5f bands of uranium, so the real states at the Fermi level may be quite different.", "r²SCAN can give a metal moments that are too large, or that the real one lacks, and can choose the wrong order.", "r²SCAN's large moments on Mn made several metals' volumes over 5% too large in our tests."], "caution": "Some of these results are doubtful; see the notes after them.", "values": {"resistivity_300K_microohm_cm": null}, "structure": {"cell": {"a": 4.073, "c": 11.005}, "sites": [["U", "2a", 0, 0, 0], ["Mn", "4d", 0, 0.5, 0.25], ["Ge", "4e", 0, 0, 0.3841]], "relaxed_in": "r²SCAN", "starting_structure": "a measured one from the Crystallography Open Database"}, "measured": ["The measured Curie temperature of its Mn atoms is 380 K (quoted by Siruguri et al., arXiv:cond-mat/0407775, 2004)."], "ground_state": {"method": "r²SCAN", "program": "dft", "energy_above_hull_meV_per_atom": 0, "magnetic_order": "antiferromagnetic"}, "notes_on_the_results": {"notes": ["No value is given. PBEsol loses or turns 48% of its moments, so the response would be of another state than the ground state's. Either state may be the real one. PBEsol treats the f electrons of U as ordinary band electrons, which is wrong where they are nearly localised.", "Its phonons are real at the calculated wavevectors but come out imaginary between them, which can be a sign of a nearly unstable crystal, or only of interpolating a magnet's phonons. One such is 0.8i meV, at q = (0.33, 0.12, 0) in the reciprocal axes of the cell that it relaxes to, in another space group, as folded into the magnetic cell's zone, which may be a real instability or the interpolation's fault. There were 4 runs, in which the phonons' mesh, the k-points and the Fermi surface's mesh stood for supercells of the following widths. At 11, 34 and 89 Å, some phonons came out imaginary between the calculated wavevectors. At 12, 37 and 100 Å, the same happened. At 15, 30 and 118 Å, a calculated phonon was imaginary, at 0.5i meV. At 15, 44 and 118 Å, some phonons came out imaginary between the calculated wavevectors. No larger mesh was tried, by our limits on a calculation's memory and time.", "The run wasn't on the structure given, but on the one to which it relaxes again in PBEsol.", "The remaining notes are on the crystal's structure and ground state.", "Its volume ends 7% larger than in the measured structure from which it began, which is beyond the usual error.", "The ground state's moments on uranium are the spins alone, without the orbital moments that spin–orbit coupling brings. The real moments on uranium, and their order, may be quite different, and in many such metals they vanish.", "In its magnetic order, a distortion strains the crystal by up to 2.0% and shifts atoms by up to 0.06 Å, which is averaged out in the structure that is given."]}, "run_times": {"this_property": ["PBEsol single point, 2 runs (10 atoms, spin-polarised): 5 s (50 k-points) and 16 s (576 k-points) on 4 vCPUs (AMD EPYC).", "PBEsol relaxation, 2 runs (10 atoms, spin-polarised): 17 s (252 k-points, 2 steps) and 3.1 min (200 k-points, 12 steps) on 16 vCPUs.", "PBEsol DFPT electron–phonon coupling with its ground state and Boltzmann resistivity, stopped early after an imaginary phonon, 4 runs (10 atoms, spin-polarised): from 32 min (144 k-points, 18-point q-mesh) to 67 min (486 k-points, 18-point q-mesh) on 60 vCPUs, summing to 3.0 h.", "Together these used 179 vCPU-hours."]}}